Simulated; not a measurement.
{"formula": "TeSeO4", "space_group": "Cc", "property": "pair of antisites", "of": {"defect": "O and Se on each other's sites", "ends_as": "another defect, in which an exchanged atom lies far from the site that it was given", "charge": 0}, "method": {"name": "r²SCAN supercell, relaxed in a fixed cell", "program": "dft", "known_error": "It wasn't checked against measurement; in seven tests a larger cell changed it by up to 0.34 eV, and may change it by more where the two atoms aren't neighbours or leave their sites."}, "notes": ["Those differ slightly, which adds to the error of any difference between the runs, and can by itself fail a check.", "Two nearby atoms of unlike elements, from among O and Se, were exchanged in a supercell of 84 atoms that repeats every 11.2 Å, and all atoms were relaxed in the fixed cell.", "Only the neutral defect was calculated, though in a crystal with a gap a charged one may cost less.", "An element's sites are numbered in the order in which the structure lists them.", "The values leave out spin–orbit coupling.", "The remaining notes are on the crystal's structure and ground state.", "The gap in r²SCAN is typically 20 to 30% too narrow, by our tests.", "With spin–orbit coupling a gap in r²SCAN is usually too narrow, so it needn't be nearer the real one than the gap without."], "caution": "Some of these results are doubtful; see the notes after them.", "structure": {"cell": {"a": 8.078, "b": 12.558, "c": 4.462, "beta": 123.4}, "sites": [["Te", "4a", 0, 0.1107, 0], ["Se", "4a", 0.0014, 0.3777, 0.2583], ["O", "4a", 0.1881, 0.3902, 0.1809], ["O", "4a", 0.3146, 0.1068, 0.3123], ["O", "4a", 0.498, 0.4528, 0.885], ["O", "4a", 0.4988, 0.2544, 0.8238]], "relaxed_in": "r²SCAN", "starting_structure": "a measured one from the Crystallography Open Database"}, "values": {"energy_to_exchange_two_nearby_atoms_eV": 3.69}, "ground_state": {"method": "r²SCAN", "program": "dft", "energy_above_hull_meV_per_atom": 0, "magnetic_order": "none"}, "notes_on_the_results": {"notes": ["The cheapest pair that stays exchanged is O2–Se (1.72 Å), whose exchange takes 3.69 eV.", "The exchanged Se ends 1.5 Å and the exchanged O ends 1.0 Å from the site that it was given, so the energy is that of what the swap turns into, and not of a plain pair of antisites. The distances that shorten by 0.4 Å or more, to under 3.6 Å, are 1 O–Se from 2.52 to 1.75 Å, 1 Se–Te from 4.62 to 3.25 Å, 1 Se–Te from 3.76 to 3.29 Å, 2 O–Te from 3.56 to 2.93 Å, 1 O–Te from 4.15 to 3.45 Å, 1 O–Se from 3.74 to 3.18 Å and 5 more, which may include new bonds. Besides, 2 O and 1 Se move by 0.8 to 1.5 Å.", "The crystal's gap in r²SCAN is 3.41 eV, and the swap leaves 2.0 electrons in it, about 0.5 eV above the valence band, and 2.0 empty states in it, about 3.1 eV above the valence band.", "A learned potential (PET-OMat) finds the crystal itself ready to distort, which may be its own error, so DFT started from the undistorted crystal. Other minima weren't looked for, and one may be lower. Also relaxed: O1–Se (3.35 Å), 1.56 eV higher; another O1–Se (3.35 Å), 1.56 eV higher; O2–Se (3.32 Å), 1.67 eV higher; another O2–Se (3.32 Å), 1.67 eV higher; O4–Se (3.74 Å), 3.02 eV higher; another O4–Se (3.74 Å), 3.02 eV higher; O4–Se (3.71 Å), 3.05 eV higher; another O4–Se (3.71 Å), 3.18 eV higher; O3–Se (4.19 Å), 3.33 eV higher; another O3–Se (4.19 Å), 3.33 eV higher; O4–Se (4.48 Å), 3.71 eV higher; another O4–Se (4.48 Å), 3.71 eV higher; and 13 more. O4–Se (1.69 Å), another O4–Se (1.69 Å), another O2–Se (1.72 Å), O1–Se (1.73 Å) and another O1–Se (1.73 Å) don't count, since on relaxing one of the two atoms goes back to its own site. The relaxation kept any symmetry that the pair has, which may be all that stops its atoms from going back.", "The remaining notes are on the crystal's structure and ground state.", "The crystal's structure is within 0.1 Å of space group Ima2.", "The crystal's relaxation began in space group P1 with 12 atoms in the primitive cell, and ended within 0.03 Å of the higher symmetry of space group Cc."]}, "run_times": {"this_property": ["The learned potential PET-OMat, relaxations of a supercell with an antisite pair, 2 runs (84 atoms): 1.8 min (7 defect positions) and 3.4 min (24 defect positions) on 16 vCPUs (AMD EPYC).", "r²SCAN relaxation in a fixed cell, 41 runs (84 atoms, 8 k-points): from 48 s (7 steps) to 14 min (spin-polarised, 39 steps) on 16 vCPUs (AMD EPYC), summing to 2.6 h.", "r²SCAN single point, 71 runs (84 atoms): from 34 s (12 k-points) to 3.2 min (8 k-points, spin-polarised) on 16 vCPUs (AMD EPYC), summing to 84 min.", "r²SCAN single point, 2 runs (12 atoms): 8 s (56 k-points) and 15 s (84 k-points) on 4 vCPUs (AMD EPYC).", "r²SCAN single point, 4 runs (84 atoms, 8 k-points, spin-polarised): 2.9 to 5.5 min each on 16 vCPUs (AMD EPYC), summing to 15 min.", "Together these used 69 vCPU-hours.", "Its runs, timed or not, include those on the perfect crystal."]}}